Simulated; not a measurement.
{"formula": "AgSnF6", "space_group": "P-1", "property": "magnetic ordering temperature, exchange couplings and magnons", "method": {"name": "r²SCAN fit to collinear orders' energies, with a classical Monte Carlo", "program": "The DFT code and UppASD 6.0.2", "known_error": "On insulators in our tests, it came within a quarter of the measured ordering temperature for 8 of 17, and was mostly too high."}, "notes": ["The couplings are from the energies of collinear orders, with the relaxed crystal held. 36 runs were made, in cells of up to 32 atoms. The k-meshes have 24 to 60 points.", "The Curie–Weiss temperature is much rougher than an ordering temperature, and can have the wrong sign where couplings compete.", "With the same couplings, quantum spins S would have mean-field and Curie–Weiss temperatures (S + 1)/S times as large as these classical ones.", "The values leave out spin–orbit coupling.", "The remaining notes are on the crystal's structure and ground state.", "r²SCAN can choose the wrong magnetic order, or give one to a crystal that really has none."], "caution": "Some of these results are doubtful; see the notes after them.", "values": {"neel_temperature_K": null}, "structure": {"cell": {"a": 5.149, "b": 5.177, "c": 5.634, "alpha": 65.56, "beta": 88.91, "gamma": 60.87}, "sites": [["Ag", "1a", 0, 0, 0], ["Sn", "1f", 0.5, 0, 0.5], ["F", "2i", 0.1235, 0.1353, 0.2655], ["F", "2i", 0.2486, 0.1652, 0.7378], ["F", "2i", 0.4369, 0.4367, 0.2791]], "relaxed_in": "r²SCAN", "starting_structure": "a measured one from the Crystallography Open Database"}, "ground_state": {"method": "r²SCAN", "program": "dft", "energy_above_hull_meV_per_atom": 0, "magnetic_order": "antiferromagnetic"}, "notes_on_the_results": {"notes": ["This fit gave KCuF₃ five times its measured temperature, so with spins on Ag none of the figures below is given as a value.", "They are fitted to E = −Σ J e·e over pairs of unit vectors, so a positive J favours parallel spins. There are 15 couplings, out to 9.3 Å, which take in those of longer bonds. Of the couplings, 4 are too small to tell from none, and taken as none. The fit misses the energies by 0.00 meV per spin, where those energies span 3.1 meV per spin. The spins are Ag 1.0 μB, by the orders' net moments.", "The chief couplings in meV, each with the first atom's number of such neighbours and how their spins lie: Ag–Ag −0.03 (2 at 5.15 Å, parallel), +0.11 (2 at 5.18 Å, opposed), +0.04 (2 at 5.23 Å, opposed), −0.90 (2 at 5.63 Å, opposed), +0.23 (2 at 5.87 Å, parallel), +0.25 (2 at 6.01 Å, parallel), −0.08 (2 at 7.56 Å, opposed), −0.09 (2 at 7.70 Å, opposed), 0.00 (2 at 8.15 Å, opposed), −0.02 (2 at 8.90 Å, opposed), 0.00 (2 at 9.26 Å, parallel).", "All of one atom's couplings add up to: Ag +2.75 meV. In such a sum each counts as positive where it favours this order. In the model, parallel spins lie 1.9 meV per spin above this order, with the structure held.", "In the model this order is stable against every small turn, so no spiral, canting or other order lies lower.", "In a classical Monte Carlo (UppASD) it orders at 7.0 K, against 11 K in mean field. The Curie–Weiss temperature is −3.8 K.", "Magnons, by UppASD's linear spin-wave theory without anisotropy: their band is 7.5 meV wide, and long waves travel at 3.8 km/s in the fastest direction and 1.1 in the slowest.", "The remaining notes are on the crystal's structure and ground state.", "Without a U, the gap in r²SCAN of a compound with moments on an open d shell can be several times too narrow."]}, "run_times": {"this_property": ["r²SCAN single point, 36 runs (spin-polarised): from 6 s (16 atoms, 48 k-points) to 51 s (32 atoms, 24 k-points) on 16 vCPUs, summing to 11 min.", "UppASD, classical Heisenberg Monte Carlo temperature scan with the model's ground state and spin waves (2 spins and 22 couplings per cell, supercells of some thousands of spins): 14 s on 16 vCPUs (Intel Xeon).", "Together these used 3.0 vCPU-hours."]}}